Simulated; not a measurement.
{"formula": "Tl2TeI6", "space_group": "P2_1/c", "property": "phonon spectrum", "method": {"name": "harmonic phonons by finite displacements in r²SCAN+rVV10", "program": "The DFT code for the forces and phonopy 4.13 for the interpolation, with our own scripts for the force constants and sums", "known_error": "In our tests of r²SCAN on insulators without moments, the highest optical frequency at Γ, without any longitudinal shift, was typically 1.3% from the measured one (91 crystals) and the entropy at 298 K 1.2% (62), with nine in ten within about 6 and 4%, but one soft polar mode was 30% too low."}, "notes": ["The force constants are from frozen waves at 8 distinct wavevectors, on a superlattice that is at least 15 Å across.", "The LO–TO splitting is from Born charges and ε∞ found by perturbation theory with r²SCAN.", "The optical frequencies at Γ are without the shift of the longitudinal modes.", "The sums over the modes are given whether or not the crystal survives to each temperature, and leave out anharmonicity and thermal expansion.", "An instability between the calculated wavevectors could be missed, as could a weak one to a uniform strain.", "The Debye temperature is that of a Debye spectrum with the same mean frequency, and can lie far from the usual one, which rests on the sound waves.", "The dispersion's lines are in the reciprocal axes of the conventional cell, and run from Γ up to the wave that doubles the primitive cell. A point with * is interpolated, which is least sure for the lowest branches, and can make a real mode imaginary. At ζ = 0 the longitudinal modes have their shift for that direction.", "Wavevectors q are in the reciprocal axes of the conventional cell.", "The vibrations are calculated without spin–orbit coupling, which can shift them with such heavy atoms.", "The remaining notes are on the crystal's structure and ground state.", "Without spin–orbit coupling, the gap in r²SCAN+rVV10 of a halide of Tl or Pb is typically about 10% too narrow.", "With spin–orbit coupling a gap in r²SCAN+rVV10 is usually too narrow, so it needn't be nearer the real one than the gap without."], "caution": "The crystal's structure or ground state is in some doubt; see the notes after the results.", "structure": {"cell": {"a": 7.682, "b": 8.34, "c": 13.541, "beta": 123.75}, "sites": [["Tl", "4e", 0.2903, 0.096, 0.753], ["Te", "2a", 0, 0, 0], ["I", "4e", 0.1619, 0.0061, 0.2553], ["I", "4e", 0.2266, 0.6947, 0.0394], ["I", "4e", 0.3616, 0.1917, 0.0443]], "relaxed_in": "r²SCAN+rVV10", "starting_structure": "a measured one from the Crystallography Open Database"}, "values": {"has_imaginary_modes": false, "highest_frequency_cm-1": 170, "optical_frequencies_at_gamma_cm-1": [21, 25, 26, 27, 27, 29, 31, 35, 36, 37, 38, 39, 41, 41, 44, 45, 48, 48, 49, 50, 52, 54, 54, 55, 57, 62, 64, 64, 65, 66, 68, 69, 69, 71, 72, 73, 74, 75, 75, 105, 106, 106, 109, 116, 119, 140, 142, 146, 148, 151, 152], "highest_longitudinal_frequency_at_gamma_cm-1": 170, "frequencies_at_zone_boundary_cm-1": {"q = (1/2, 0, 0)": [13, 17, 18, 19, 22, 26, 26, 27, 27, 29, 31, 34, 36, 37, 42, 43, 44, 46, 47, 48, 50, 50, 53, 54, 55, 55, 56, 57, 57, 61, 64, 64, 65, 66, 67, 69, 71, 73, 74, 74, 77, 77, 105, 106, 107, 107, 117, 118, 132, 137, 142, 143, 164, 166], "q = (0, 1/2, 1/2)": [14, 14, 20, 20, 21, 21, 27, 27, 27, 27, 36, 36, 37, 37, 40, 40, 42, 42, 46, 46, 51, 51, 51, 51, 54, 54, 57, 57, 63, 63, 65, 65, 66, 66, 70, 70, 72, 72, 74, 74, 76, 76, 105, 105, 107, 107, 117, 117, 137, 137, 139, 139, 169, 169], "q = (0, 0, 1/2)": [15, 15, 18, 18, 25, 25, 27, 27, 31, 31, 32, 32, 37, 37, 39, 39, 42, 42, 48, 48, 49, 49, 52, 52, 53, 53, 57, 57, 62, 62, 65, 65, 69, 69, 71, 71, 72, 72, 73, 73, 75, 75, 105, 105, 107, 107, 117, 117, 142, 142, 148, 148, 162, 162], "q = (1/2, 0, 1/2)": [17, 17, 20, 20, 22, 22, 25, 25, 28, 28, 33, 33, 39, 39, 42, 42, 44, 44, 47, 47, 49, 49, 54, 54, 55, 55, 56, 56, 60, 60, 65, 65, 68, 68, 68, 68, 71, 71, 72, 72, 76, 76, 106, 106, 107, 107, 117, 117, 138, 138, 150, 150, 159, 159], "q = (0, 1/2, 0)": [18, 18, 20, 20, 24, 24, 27, 27, 28, 28, 31, 31, 36, 36, 39, 39, 41, 41, 45, 45, 51, 51, 53, 53, 55, 55, 57, 57, 64, 64, 64, 64, 67, 67, 68, 68, 72, 72, 74, 74, 75, 75, 105, 105, 107, 107, 117, 117, 138, 138, 151, 151, 161, 161], "q = (1/2, 1/2, 0)": [18, 18, 19, 19, 22, 22, 24, 24, 26, 26, 29, 29, 41, 41, 43, 43, 45, 45, 48, 48, 50, 50, 52, 52, 56, 56, 59, 59, 61, 61, 65, 65, 66, 66, 68, 68, 71, 71, 73, 73, 74, 74, 106, 106, 107, 107, 117, 117, 146, 146, 150, 150, 152, 152], "q = (1/2, 1/2, 1/2)": [18, 18, 20, 20, 22, 22, 24, 24, 26, 26, 29, 29, 37, 37, 40, 40, 46, 46, 48, 48, 50, 50, 56, 56, 57, 57, 59, 59, 61, 61, 64, 64, 66, 66, 68, 68, 71, 71, 73, 73, 75, 75, 105, 105, 108, 108, 117, 117, 143, 143, 149, 149, 153, 153]}, "dispersion_cm-1": {"(ζ, 0, 0)": {"ζ = 0": [0, 0, 0, 21, 25, 26, 27, 27, 29, 31, 35, 36, 38, 39, 41, 41, 44, 44, 45, 48, 48, 49, 51, 52, 54, 55, 55, 58, 62, 64, 65, 65, 66, 68, 69, 69, 73, 73, 74, 74, 75, 75, 105, 106, 106, 109, 116, 119, 142, 142, 148, 150, 152, 166], "ζ = 1/4*": [12, 15, 17, 20, 23, 24, 27, 28, 29, 32, 32, 33, 35, 36, 41, 42, 43, 43, 46, 47, 48, 49, 53, 54, 55, 55, 58, 58, 60, 60, 65, 65, 65, 66, 68, 69, 70, 73, 74, 74, 76, 76, 105, 105, 107, 108, 116, 118, 138, 142, 146, 147, 155, 166], "ζ = 1/2": [13, 17, 18, 19, 22, 26, 26, 27, 27, 29, 31, 34, 36, 37, 42, 43, 44, 46, 47, 48, 50, 50, 53, 54, 55, 55, 56, 57, 57, 61, 64, 64, 65, 66, 67, 69, 71, 73, 74, 74, 77, 77, 105, 106, 107, 107, 117, 118, 132, 137, 142, 143, 164, 166]}, "(0, ζ, 0)": {"ζ = 0": [0, 0, 0, 21, 25, 26, 27, 27, 29, 31, 35, 36, 37, 38, 39, 41, 41, 45, 47, 48, 49, 49, 50, 54, 55, 55, 55, 57, 62, 64, 64, 65, 66, 68, 69, 69, 71, 73, 73, 75, 75, 76, 105, 106, 106, 109, 116, 119, 140, 143, 146, 151, 151, 169], "ζ = 1/4*": [10, 13, 16, 21, 24, 24, 26, 27, 29, 30, 32, 35, 37, 37, 38, 40, 42, 44, 45, 46, 50, 51, 51, 53, 54, 55, 56, 57, 63, 64, 64, 65, 65, 68, 68, 70, 70, 73, 73, 74, 75, 76, 105, 106, 106, 108, 116, 119, 140, 141, 150, 151, 151, 167], "ζ = 1/2": [18, 18, 20, 20, 24, 24, 27, 27, 28, 28, 31, 31, 36, 36, 39, 39, 41, 41, 45, 45, 51, 51, 53, 53, 55, 55, 57, 57, 64, 64, 64, 64, 67, 67, 68, 68, 72, 72, 74, 74, 75, 75, 105, 105, 107, 107, 117, 117, 138, 138, 151, 151, 161, 161]}, "(0, 0, ζ)": {"ζ = 0": [0, 0, 0, 21, 25, 26, 27, 27, 29, 31, 35, 36, 38, 39, 41, 41, 44, 45, 45, 48, 48, 49, 50, 52, 54, 55, 55, 59, 62, 64, 64, 65, 66, 68, 69, 69, 72, 73, 73, 74, 75, 76, 105, 106, 106, 109, 116, 119, 140, 142, 146, 148, 152, 170], "ζ = 1/4*": [8, 10, 13, 19, 23, 26, 27, 28, 29, 31, 34, 37, 38, 39, 39, 41, 41, 44, 46, 48, 49, 49, 51, 51, 53, 54, 56, 59, 62, 63, 65, 65, 68, 69, 69, 70, 72, 72, 73, 74, 75, 75, 105, 106, 107, 108, 116, 119, 141, 142, 147, 148, 155, 168], "ζ = 1/2": [15, 15, 18, 18, 25, 25, 27, 27, 31, 31, 32, 32, 37, 37, 39, 39, 42, 42, 48, 48, 49, 49, 52, 52, 53, 53, 57, 57, 62, 62, 65, 65, 69, 69, 71, 71, 72, 72, 73, 73, 75, 75, 105, 105, 107, 107, 117, 117, 142, 142, 148, 148, 162, 162]}}, "density_of_states": {"bin_width_cm-1": 10, "percent_of_modes": [0, 5, 13, 8, 13, 13, 14, 11, 0, 0, 7, 4, 0, 1, 6, 2, 2]}, "mean_frequency_cm-1": 66, "mean_frequency_by_element_cm-1": {"Tl": 36, "Te": 118, "I": 68}, "debye_temperature_of_the_mean_frequency_K": 127, "widest_gap_cm-1": 27, "branch_groups": [{"branches": 42, "range_cm-1": [0, 77], "kinetic_energy_percent": {"I": 67, "Tl": 28}}, {"branches": 4, "range_cm-1": [104, 109], "kinetic_energy_percent": {"I": 99}}, {"branches": 2, "range_cm-1": [116, 119], "kinetic_energy_percent": {"I": 100}}, {"branches": 6, "range_cm-1": [133, 170], "kinetic_energy_percent": {"Te": 70, "I": 29}}], "zero_point_energy_meV_per_atom": 12.3, "vibrational_free_energy_meV_per_atom": {"50 K": 8, "100 K": -5, "200 K": -47, "298 K": -101, "600 K": -313, "1000 K": -654}, "vibrational_entropy_J_per_K_mol_atoms": {"50 K": 17.4, "100 K": 31.8, "200 K": 48.2, "298 K": 58.0, "600 K": 75.4, "1000 K": 88.1}, "isochoric_heat_capacity_J_per_K_mol_atoms": {"50 K": 18.3, "100 K": 22.7, "200 K": 24.3, "298 K": 24.7, "600 K": 24.9, "1000 K": 24.9}, "isochoric_specific_heat_at_298_K_J_per_g_K": 0.171, "mean_on_site_force_constant_N_per_m": {"Tl": 19, "Te": 123, "I": 42}, "rms_displacement_along_one_axis_at_298_K_Å": {"Tl": 0.234, "Te": 0.162, "I": 0.192}, "rms_displacement_along_one_axis_at_0_K_Å": {"Tl": 0.053, "Te": 0.042, "I": 0.051}, "rms_displacement_by_axis_at_298_K_Å": {"Tl": {"a": 0.246, "b": 0.216, "c": 0.233}, "Te": {"a": 0.161, "b": 0.158, "c": 0.152}, "I": {"a": 0.192, "b": 0.19, "c": 0.183}}}, "ground_state": {"method": "r²SCAN+rVV10", "program": "dft", "energy_above_hull_meV_per_atom": 0, "magnetic_order": "none"}, "notes_on_the_results": {"notes": ["The zone's boundary is listed only where a wave doubles the cell. The softest mode there has 47% of its kinetic energy on I and 45% on Tl.", "The remaining notes are on the crystal's structure and ground state.", "Only estimates put some other structures of this formula higher, so one may still be lower. They rest partly on a stored DFT result in the DFT code's r²SCAN+rVV10, and partly on a structure that a learned potential relaxed, and DFT didn't.", "The ground state's band edges weren't searched for again with spin–orbit coupling, so its gap with that may be too wide."]}, "run_times": {"this_property": ["r²SCAN+rVV10 single point, 132 runs: from 12 s (18 atoms, 32 k-points) to 2.0 min (36 atoms, 16 k-points) on 16 vCPUs, summing to 2.2 h.", "r²SCAN DFPT permittivity and Born charges with their ground state (18 atoms, 24 k-points, further k-points of its own for the field's response): 72 s on 16 vCPUs (Intel Xeon).", "phonopy, phonon spectrum and thermal properties from given force constants (18 atoms): 4 s on 4 vCPUs (AMD EPYC).", "phonopy, phonon density of states from given force constants (18 atoms): 2 s on 4 vCPUs (AMD EPYC).", "phonopy, phonon dispersion from given force constants (18 atoms): 2 s on 4 vCPUs (AMD EPYC).", "Together these used 35 vCPU-hours."]}}